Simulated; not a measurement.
{"formula": "ZrTi2Sb3", "space_group": "Pmc2_1", "property": "relaxed structure and formation energy", "method": {"name": "r²SCAN", "program": "dft", "known_error": "On compounds other than oxides and halides in our tests, it missed measured formation enthalpies by 0.06 eV per atom and volumes by 1.6% on average. Its competing phases and elements may have used any of our builds. Put on one zero, their energies agreed within 0.13 meV per atom in nine of ten, but about one magnetic run in fifty ended in another state."}, "notes": ["A learned potential took the relaxation's first steps, and DFT finished it. No distortion of lower symmetry was looked for, except any that an order of spins or orbitals brings, so the crystal may be unstable against one.", "The values with spin–orbit coupling rest on a further run, with no atom moved and the spins started along c. All the others leave it out.", "The hull is built from a list of measured and predicted phases of these elements, in the same method. Most of those were relaxed by a learned potential and then loosely by DFT, which in a few left the potential's cell as it was.", "In our tests the cohesive energies of 22 transition metals missed by 0.4 eV per atom on average, and a compound carries its elements' errors in proportion.", "The states at the Fermi level are averaged over about 0.1 eV.", "A label such as Ti1 counts that element's sites, in the structure's order.", "The formation energy is relative to ω-Zr (lower in r²SCAN than its usual form), ω-Ti (lower in r²SCAN than its usual form) and rhombohedral Sb.", "Our list of phases has no other structure of this formula, so none was compared.", "r²SCAN can give a metal moments that are too large, or that the real one lacks, and can choose the wrong order."], "caution": "Some of these results are doubtful; see the notes after them.", "structure": {"cell": {"a": 3.887, "b": 10.575, "c": 6.627}, "sites": [["Zr", "2a", 0, 0.1102, 0], ["Ti", "2a", 0, 0.2229, 0.4816], ["Ti", "2b", 0.5, 0.4635, 0.5004], ["Sb", "2a", 0, 0.3882, 0.7957], ["Sb", "2b", 0.5, 0.0733, 0.6679], ["Sb", "2b", 0.5, 0.2868, 0.1919]], "relaxed_in": "r²SCAN", "before_relaxation": {"source": "a calculated one from the Alexandria database", "space_group": "Pmc2_1", "cell": {"a": 3.906, "b": 10.67, "c": 6.512}, "sites": [["Zr", "2a", 0, 0.1108, 0], ["Ti", "2a", 0, 0.2131, 0.4768], ["Ti", "2b", 0.5, 0.4727, 0.4952], ["Sb", "2a", 0, 0.3841, 0.7856], ["Sb", "2b", 0.5, 0.0708, 0.6645], ["Sb", "2b", 0.5, 0.2884, 0.1937]]}}, "values": {"formation_energy_eV_per_atom": -0.587, "energy_above_hull_meV_per_atom": 63, "cohesive_energy_eV_per_atom": 4.37, "band_gap_eV": 0.0, "states_at_fermi_level_per_eV_per_atom": 0.39, "unenhanced_sommerfeld_coefficient_mJ_per_K2_per_mol_of_atoms": 0.92, "density_g_per_cm3": 6.73, "volume_Å3_per_atom": 22.7, "magnetic_order": "ferromagnetic", "kind_of_order_is_decided_in_this_method": false, "net_moment_μB_per_formula_unit": 2.72, "formation_energy_with_spin_orbit_eV_per_atom": -0.588, "band_gap_with_spin_orbit_eV": 0.0, "states_at_fermi_level_with_spin_orbit_per_eV_per_atom": 0.39, "dimensions_of_bonding": 3, "is_polar": true, "nearest_neighbours_Å": {"Ti–Sb": 2.72, "Zr–Sb": 2.96}, "neighbours": {"Zr": "7 Sb (4 at 2.96, 2 at 2.98 and 1 at 3.24 Å) and 3 Ti (1 at 3.41, 1 at 3.53 and 1 at 3.64 Å)", "Ti1": "5 Sb (1 at 2.72, 2 at 2.79 and 2 at 2.81 Å), 2 Ti at 3.20 Å and 3 Zr (1 at 3.41, 1 at 3.53 and 1 at 3.64 Å)", "Ti2": "6 Sb at 2.77 to 2.93 Å and 4 Ti (2 at 3.20 and 2 at 3.40 Å)", "Sb1": "5 Ti (1 at 2.72, 2 at 2.84 and 2 at 2.87 Å) and 1 Zr at 3.24 Å", "Sb2": "2 Ti at 2.79 Å and 4 Zr at 2.96 Å", "Sb3": "4 Ti (1 at 2.77, 2 at 2.81 and 1 at 2.93 Å) and 2 Zr at 2.98 Å"}, "shortest_distances_of_other_pairs_Å": {"Sb–Sb": 3.44, "Zr–Zr": 3.89}, "lowest_mixture_of_other_formulas": [{"formula": "ZrTi6Sb6", "space_group": "P6/mmm", "share_of_atoms": 0.722, "formation_energy_eV_per_atom": -0.629, "structure_is_by_analogy": true}, {"formula": "Zr5Sb9", "space_group": "P4/n", "share_of_atoms": 0.194, "formation_energy_eV_per_atom": -0.663, "structure_is_by_analogy": true}, {"formula": "ZrSb", "space_group": "Cmcm", "share_of_atoms": 0.083, "formation_energy_eV_per_atom": -0.814, "structure_is_from": "the Materials Project"}], "energy_above_that_mixture_meV_per_atom": 63}, "notes_on_the_results": {"notes": ["The magnetic order is undecided, since the lowest states are too close to rank with confidence."]}, "run_times": {"relaxation_and_ground_state": ["The learned potential PET-MAD, first guess at the structure, which DFT may not use (12 atoms): 9 s on 4 vCPUs (Intel Xeon).", "r²SCAN single point, 7 runs (12 atoms): from 22 s (120 k-points, light settings) to 97 s (120 k-points, spin-polarised, light settings) on 4 vCPUs (Intel Xeon), summing to 7.3 min.", "r²SCAN single point, 20 runs (spin-polarised): from 12 s (12 atoms, 180 k-points, light settings) to 4.9 min (48 atoms, 45 k-points, light settings) on 16 vCPUs, summing to 21 min.", "r²SCAN relaxation, 2 runs (spin-polarised, 5 steps): 22 s (12 atoms, 144 k-points) and 4.9 min (24 atoms, 84 k-points) on 16 vCPUs.", "r²SCAN single point with band energies (12 atoms, 336 k-points, bands at 177 k-points, spin-polarised): 44 s on 16 vCPUs (AMD EPYC).", "r²SCAN single point with density of states (12 atoms, 72 k-points, 576-point k-mesh for the density of states, spin-polarised): 47 s on 16 vCPUs (Intel Xeon).", "r²SCAN+SOC single point with density of states (12 atoms, 72 k-points, 576-point k-mesh for the density of states): 4.5 min on 16 vCPUs (Intel Xeon).", "Together these used 9.0 vCPU-hours."]}}